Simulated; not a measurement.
{"formula": "AgPdF6", "space_group": "P-1", "property": "a calculation that gave no result", "of": {"calculation": "magnetocrystalline anisotropy", "settings": {"functional": "r2SCAN", "self-consistent": false}}, "method": {"name": "magnetocrystalline anisotropy, for the crystal as relaxed in r²SCAN", "program": "dft"}, "notes": ["The remaining notes are on the crystal's structure and ground state.", "A measured crystal that otherwise matches it is reported with a distortion to a lower symmetry, which the calculated one lacks.", "r²SCAN can choose the wrong magnetic order, or give one to a crystal that really has none."], "caution": "The crystal's structure or ground state is in some doubt; see the notes after the results.", "structure": {"cell": {"a": 4.959, "b": 4.984, "c": 5.42, "alpha": 90.7, "beta": 113, "gamma": 117.7}, "sites": [["Ag", "1a", 0, 0, 0], ["Pd", "1g", 0, 0.5, 0.5], ["F", "2i", 0.157, 0.2617, 0.7302], ["F", "2i", 0.1753, 0.4327, 0.2604], ["F", "2i", 0.4261, 0.8679, 0.7263]], "relaxed_in": "r²SCAN", "starting_structure": "a calculated one from the Alexandria database"}, "ground_state": {"method": "r²SCAN", "program": "dft", "energy_above_hull_meV_per_atom": 5, "magnetic_order": "antiferromagnetic", "kind_of_order_is_decided_in_this_method": false}, "notes_on_the_results": {"notes": ["The anisotropy is not settled, since second variation couldn't be solved, and self-consistent runs alone aren't made for an order of so low a symmetry. The finest k-mesh has 80 points, with a smearing of 0.05 eV.", "The remaining notes are on the crystal's structure and ground state.", "The crystal's relaxation began in space group R-3 with 8 atoms in the primitive cell, and didn't keep that symmetry.", "The crystal lies 5 meV per atom above another structure of this formula, one from the Materials Project in space group P-1 too but with its atoms arranged differently.", "The magnetic order is undecided, since the lowest states are too close to rank with confidence.", "Without a U, the gap in r²SCAN of a compound with moments on an open d shell can be several times too narrow."]}, "run_times": {"this_calculation": ["r²SCAN single point with force-theorem magnetic anisotropy, stopped by an error (16 atoms, 80 k-points, spin-polarised): 25 s on 16 vCPUs (AMD EPYC).", "r²SCAN single point (16 atoms, 80 k-points, spin-polarised): 17 s on 16 vCPUs (AMD EPYC).", "pymatgen, Ewald sums of magnetic dipoles: 1 s on 4 vCPUs (AMD EPYC).", "Together these used 11 vCPU-minutes."]}}